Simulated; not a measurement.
{"formula": "K3OI", "space_group": "Pm-3m", "property": "point defect", "of": {"defect": "Se on I's site"}, "method": {"name": "r²SCAN+rVV10 supercell at one k-point, searched from several starting structures in PBEsol, corrected for its size, and set against HSE06's band edges", "program": "VASP 6.6.1, with our DFT code for the band edges and the permittivity, and pydefect 0.10.1 for the correction", "known_error": "Twenty-four acceptors' levels were 0.26 eV from measured ones on average, and mostly too deep; formation energies were 0.5 eV off for Schottky and Frenkel pairs, nearly all in halides, and a like calculation of neutral oxygen vacancies was 0.8 eV off."}, "notes": ["Charges from +1 to −1 were calculated, in a supercell of 50 atoms whose images lie 11.7 Å apart. There, at one mean-value k-point, away from Γ, VASP relaxed eight defect structures with PBEsol, and then, with r²SCAN+rVV10, the best at each charge that the defect held. A relaxation stops, often at its first step in the second functional, once it is predicted to gain under 4 meV more in the first or 8 meV in the second, and that gain is counted. One that runs out of steps may have up to 50 meV left. The size correction (after Kumagai and Oba) uses a static permittivity of 7.8.", "Only the nearest neighbours are listed, so longer bonds may be left out.", "The remaining notes are on the crystal's structure and ground state.", "The gap in r²SCAN+rVV10 is typically 20 to 30% too narrow, by our tests."], "caution": "Some of these results are doubtful; see the notes after them.", "values": {"stable_charges": null, "transition_levels": null, "formation_energy_with_fermi_level_at_valence_band_top_eV": null, "formation_energy_with_fermi_level_in_mid_gap_eV": null}, "structure": {"cell": {"a": 5.25}, "sites": [["K", "3c", 0, 0.5, 0.5], ["O", "1b", 0.5, 0.5, 0.5], ["I", "1a", 0, 0, 0]], "relaxed_in": "r²SCAN+rVV10", "starting_structure": "a measured one from the Crystallography Open Database"}, "ground_state": {"method": "r²SCAN+rVV10", "program": "our DFT code", "energy_above_hull_meV_per_atom": 0, "magnetic_order": "none"}, "notes_on_the_results": {"notes": ["The band edges are HSE06's, by our DFT code, 2.4 eV apart. Aligned by the mean electrostatic potential, HSE06's valence-band top lies 0.67 eV below r²SCAN+rVV10's, and its conduction-band bottom 0.18 eV above r²SCAN+rVV10's, whose gap is 1.51 eV with the supercell's settings. These values leave out spin–orbit coupling, which hardly changes the ground state's gap. Unless it is said below, a deep level stays put while those edges move, so its depth changes by that edge's shift.", "The defect's levels aren't settled, since at a charge of +1 the whole cell rearranged.", "The study goes on without counting those runs of the defect, so none of the numbers below is settled. That leaves no calculated state at a charge of +1, though one there may be stable. It may lie far lower, so any formation energy below may be far too high, and any charge beyond those that were calculated is a guess. As the Fermi level rises through the gap, the defect's charge goes from 0 to −1. (0/−1) lies 0.67 eV above the valence-band top and 1.70 eV below the conduction-band bottom: its hole traps itself on a single O (one with 6 K neighbours). That comes from the closed shell's own orbital, counted from the band edge, which avoids the self-interaction that spreads such a carrier. This level moves with that edge, so HSE06's shift is no part of its depth.", "At a charge of −1, it has 12 K at 3.53 Å, where I had 12 K at 3.71 Å. At a charge of 0 the defect has the trapped hole. 53% of its orbital is on one O, with 17% in all on two more O, up to 5.2 Å away. The first O's 6 bonds to K, of 2.60 to 2.64 Å, lengthen by between 0.02 and 0.09 Å.", "Formation energy, not settled: −0.34 eV with the Fermi level in mid-gap (0.17 eV at the valence-band top and −1.53 eV at the conduction-band bottom), under the conditions of growth that favour the defect most, with chemical potentials, counted from the elements at 0 K, of −2.24 eV for Se and −2.73 eV for I, in equilibrium with solid K₂O from the Materials Project, solid K₆OSe₂ from Alexandria and solid K₂SeO₃ (structure by analogy). Where the energy is below zero, the defect would form until it had moved the Fermi level.", "At a charge of 0 the defect can capture an electron from the conduction-band bottom, which frees 1.70 eV. Its luminescence isn't settled, since its levels aren't, so these numbers are only for information. The atoms then move, by 1.9 amu^½ Å in mass-weighted distance, and give 0.43 eV to phonons, so the emission peaks at 1.27 eV. Of that relaxation, 0.30 eV is the correction for the cell's size, mostly for the ions' polarisation beyond it. The motion and its forces are only those within the cell. By the forces that set off that motion, the phonons' mean energy is 31 meV, and so the Huang–Rhys factor is 14. That makes the band 0.27 eV wide at half its height in the cold, and 0.37 eV at 300 K. The two states' parabolas cross 0.94 eV up, which is the classical barrier to capture without light. Any error in HSE06's gap passes into these energies.", "At a charge of +1 at least one starting structure didn't settle, or rearranged the whole cell, and is left out.", "These further numbers aren't settled. A state at a charge of +1 isn't counted, since the whole cell rearranged. If it is counted, then by r²SCAN+rVV10's own states, at +1 and −1, without the trapped one, the uncounted state at a charge of +1 misses being stable by 3.08 eV.", "The remaining notes are on the crystal's structure and ground state.", "Learned potentials relaxed some other structures of this formula and put them higher, and DFT didn't calculate them, so one may still be lower."]}, "run_times": {"this_property": ["Our DFT code, r²SCAN single point, 2 runs (5 atoms): 5 s (54 k-points) and 5 s (256 k-points) on 4 vCPUs (AMD EPYC).", "Our DFT code, r²SCAN single point with band energies, 2 runs (5 atoms, 54 k-points): 5 s (bands at 2 k-points) and 7 s (bands at 36 k-points) on 4 vCPUs (AMD EPYC).", "Our DFT code, HSE06 single point (5 atoms, 54 k-points): 9 s on 16 vCPUs (AMD EPYC).", "Our DFT code, r²SCAN single point with band energies (5 atoms, 128 k-points, bands at 4 k-points): 6 s on 4 vCPUs (AMD EPYC).", "Our DFT code, r²SCAN DFPT Γ-point phonons, permittivity and Born charges with their ground state (5 atoms, 5×5×5 k-mesh, further k-points of its own for the field's response): 32 s on 4 vCPUs (AMD EPYC).", "pydefect, finite-size charge corrections, 14 runs: 1 to 3 s each on 4 vCPUs (AMD EPYC), summing to 35 s.", "Its runs, timed or not, include those on the perfect crystal, and any on an element, but not those behind its hull of competing phases."]}}